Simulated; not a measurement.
{"step": "CH3C(O)CC(CH2)O* + O* → CH3C(O)CC(CH)O* + OH*", "face": "Ir(211)", "about": "Part of a network of reactions for the thermal atomic layer deposition of Ir on itself. The slab was cut from the crystal at rev-vdW-DF2's lattice (a = 3.859 Å), and is 8.5 Å thick, with its lowest 50% of atoms held. It has (111) terraces three atoms wide, between (100) steps. In rev-vdW-DF2's tests of this slab with Cl, CO and an adatom, a finer k-mesh than the energies' moved an energy of adsorption by up to 0.008 eV (0.4%), a wider cell (where the site was the same) by 0.009 eV (0.5%), and more held layers by 0.02 eV (1.2%), where the percentages are of those energies' mean size.", "method": "Plane-wave PAW DFT in our DFT code. rev-vdW-DF2 made the structures and vibrations, from starts that learned potentials proposed, and r²SCAN+rVV10, optB88-vdW and RPBE are single points on those structures. optB88-vdW is close kin to rev-vdW-DF2, so their agreement shows little, and RPBE has no dispersion, so it binds large fragments too weakly. A star marks what is adsorbed. Each fragment is alone in its cell on a clean face, where a film that grows is crowded and rough. Energies are electronic, with no zero-point energy unless they say so. The slab is Ir72, with its lowest 36 atoms held, in a cell of 1.09 nm² by 25 Å, with a dipole correction. Its k-mesh is 2×2 shifted for structures and 3×3 shifted for energies, which are extrapolated from a Gaussian smearing of 0.2 eV. Each energy had a search for lower electronic states. rev-vdW-DF2's also tested for a magnet, and the other methods have spin only where it found one. Wavenumbers are with the slab held still, so by the reduced mass the stretch of a bond to one of its atoms is too low, by up to about half where that atom is much the lighter. Reactants and products are each at their lowest found, and apart, from runs that aren't among those timed here. Atoms count as bonded within 1.22 times the sum of their covalent radii plus 0.1 Å, and hollows of different stacking aren't told apart.", "search": "The learned potential PET-MAD began 18 scans and 40 guesses with the bonds half made, and refined the lowest, which it also tried at 24 other places. Another learned potential climbed from 32 copies of the lowest tops. DFT tried 2 of the lowest paths, and a lower one may exist. Moves between sites and conformers are taken to be faster than the step. One calculator jumped between all these structures, which is the likely cause of any warning on its trajectory's energy.", "known_errors": ["Against 15 barriers of small molecules on Ru, Rh, Ir and NiAl, derived from measurements (three are those of functionals that match molecular beams, one of them RPBE), the mean absolute error was 0.41 eV (46% of the mean size) in rev-vdW-DF2, 0.50 (55%) in r²SCAN+rVV10, 0.35 (39%) in optB88-vdW and 0.16 (18%) in RPBE. On average rev-vdW-DF2 put the 7 from the gas 0.56 eV (77%) too low, the 5 splittings on the surface 0.29 eV (31%) too low and the 3 recombinations 0.28 eV (22%) too high. In rev-vdW-DF2, 29 differences between them of over 0.2 eV (0.87 on average) were 58% off, and 86% had the right sign. So rev-vdW-DF2 missed our pass mark (0.2 eV and 25%, with differences under 50% off and 85% right in sign). RPBE met it. Trends between faces are barely tested. No measured case had a halogen, a precursor or a large ligand, or was on Mo or a silicide.", "A random 162 steps were searched again on PET-MAD alone, about three times as hard and from another seed. In rev-vdW-DF2 its top was over 0.1 eV lower (about 14% of a typical barrier) in 24, and that much higher in 11. Only 10 of the lower ones were converged saddles that lead to the products, and those were at most 0.5 eV lower.", "As a test of the program alone, VASP made r²SCAN+rVV10 single points on the same structures for 1099 steps of smaller fragments without spin. Its barriers differed from our DFT code's by a mean 0.004 eV (0.6% of their mean size), and by at most 0.03."], "outcome": "The top is a saddle that was converged on DFT's forces, with a negative curvature along its mode. DFT relaxations from its two sides gave the structures before and after it. Those could stop at 0.05 eV/Å, so either may be a shelf and no true minimum.", "top_above_the_reactants_eV": {"rev-vdW-DF2": 1.53, "r²SCAN+rVV10": 1.65, "optB88-vdW": 1.6, "RPBE": 1.68, "range": "0.15 eV, 9% of their mean size (0.12 eV without RPBE)"}, "reaction_energy_eV": {"rev-vdW-DF2": -0.02, "r²SCAN+rVV10": -0.16, "optB88-vdW": 0.1, "RPBE": 0.15, "range": "0.31 eV, 288% of their mean size (0.26 eV without RPBE)", "signs": "differ"}, "rates": {"about": "By transition-state theory, at kT/h over the highest in free energy of the top and the two sides, with no tunnelling, diffusion or count of equivalent paths. Where two fragments meet, a constant is per site, and is to be multiplied by both coverages. The adsorbate's atoms vibrate harmonically on a rigid slab, with imaginary modes and those under 50 cm⁻¹ raised to that, which understates the entropy of what is loosely bound.", "°C": [200, 300, 400], "forward": {"rev-vdW-DF2_zero_point_change_to_the_top_eV": -0.15, "rev-vdW-DF2_prefactor_over_the_top_at_300_°C_per_s": "3.6e+12", "log10_rate_constant_per_s": {"rev-vdW-DF2": [-2.2, 0.4, 2.2], "r²SCAN+rVV10": [-3.4, -0.6, 1.4], "optB88-vdW": [-2.9, -0.2, 1.7], "RPBE": [-3.8, -0.9, 1.1], "range": [1.6, 1.3, 1.1], "range_without_RPBE": [1.2, 1.0, 0.8]}}, "backward": {"rev-vdW-DF2_zero_point_change_to_the_top_eV": -0.15, "rev-vdW-DF2_prefactor_over_the_top_at_300_°C_per_s": "4.4e+12", "log10_rate_constant_per_s": {"rev-vdW-DF2": [-2.3, 0.3, 2.2], "r²SCAN+rVV10": [-5.0, -1.9, 0.3], "optB88-vdW": [-1.8, 0.8, 2.6], "RPBE": [-2.1, 0.5, 2.3], "range": [3.2, 2.7, 2.3], "range_without_RPBE": [3.2, 2.7, 2.3]}}}, "in_rev-vdW-DF2": {"apart": {"CH3C(O)CC(CH2)O*": "C to 1 Ir; O to 1 Ir (×2); C to 2 Ir", "O*": "O to 2 Ir", "CH3C(O)CC(CH)O*": "C to 2 Ir (×2); O to 1 Ir (×2)", "OH*": "O to 2 Ir"}, "along_the_path": {"before": {"eV_against_the_top_on_the_structures_mesh": -1.48, "parting_C1–H2_Å": 1.09, "forming_H2–O13_Å": 2.81, "bonded": "C to 1 Ir; O to 1 Ir (×2); C to 2 Ir; O to 2 Ir"}, "top": {"eV_against_the_top_on_the_structures_mesh": 0.0, "parting_C1–H2_Å": 1.46, "forming_H2–O13_Å": 1.22, "bonded": "C to 1 Ir; O to 1 Ir (×2); C to 2 Ir; O to 2 Ir"}, "after": {"eV_against_the_top_on_the_structures_mesh": -0.96, "parting_C1–H2_Å": 3.45, "forming_H2–O13_Å": 0.98, "bonded": "C to 2 Ir (×2); O to 1 Ir (×2); O to 2 Ir"}}, "at_the_top": {"bonds_to_the_slab_Å": {"C1–Ir(s)": [2.1], "O5–Ir(s)": [2.09], "C6–Ir(s)": [2.08, 2.16], "O12–Ir(s)": [2.08], "O13–Ir(s)": [2.03, 2.06]}, "own_bonds_Å": {"C1–C4": 1.44, "C4–O5": 1.31, "C4–C6": 1.5, "C6–C7": 1.46, "C7–C8": 1.5, "C7–O12": 1.28, "H2–O13": 1.22}, "bader_charge_e": -1.4, "bader_charges_e": {"C1": -0.32, "C4": 0.69, "O5": -1.03, "C6": -0.25, "C7": 0.78, "C8": 0.01, "O12": -1.05, "O13": -0.87}, "work_function_eV": {"clean": 5.53, "with_it": 5.14}, "d_band_centre_of_the_bonded_atoms_when_clean_eV": -2.0, "largest_move_of_a_slab_atom_Å": 0.13, "wavenumbers_cm-1": "1544i 75 102 140 158 175 243 275 285 296 320 398 405 457 496 515 553 626 646 663 794 850 956 972 984 1093 1150 1204 1244 1265 1333 1343 1362 1406 1424 2902 2937 2992 3057", "structure_Å": "C1 0.00 0.00 1.28; H2 1.17 0.79 1.66; H3 -0.74 0.74 1.66; C4 -0.61 -1.31 1.29; O5 -1.90 -1.37 1.52; C6 0.07 -2.58 0.87; C7 1.13 -3.13 1.71; C8 1.72 -2.35 2.84; H9 2.48 -2.96 3.36; H10 2.19 -1.43 2.45; H11 0.94 -2.04 3.55; O12 1.55 -4.33 1.58; O13 1.93 1.74 1.57; Ir(s) 0.67 0.35 -0.68; Ir(s) -3.13 -2.23 0.07; Ir(s) 0.45 -2.22 -1.23; Ir(s) -1.10 -4.04 -0.03; Ir(s) 1.10 -5.66 0.05; Ir(s) 1.09 2.89 0.08; Ir(s) 3.19 1.17 0.08"}}, "run_times": ["a search for a fragment's poses with the learned potential PET-MAD (84 atoms): 804 s on 16 vCPUs (AMD EPYC).", "a search for a step's saddles with the learned potential PET-MAD (85 atoms): 1,414 s on 16 vCPUs (AMD EPYC).", "rev-vdW-DF2 search for a saddle and its ends in our DFT code, with the learned potential PET-MAD choosing the steps (85 atoms): 842 s on 16 vCPUs (AMD EPYC).", "rev-vdW-DF2 relaxation of a slab in our DFT code (72 atoms): 37 s on 16 vCPUs (AMD EPYC).", "rev-vdW-DF2 single point on a slab in our DFT code, with a search for lower electronic states, 3 runs (72 to 85 atoms): 23 to 321 s each on 16 vCPUs (AMD EPYC).", "r²SCAN+rVV10 single point on a slab in our DFT code, with a search for lower electronic states, 2 runs (72 to 85 atoms): 120 to 548 s each on 16 vCPUs (AMD EPYC, Intel Xeon).", "optB88-vdW single point on a slab in our DFT code, with a search for lower electronic states, 2 runs (72 to 85 atoms): 48 to 140 s each on 16 vCPUs (AMD EPYC, Intel Xeon).", "RPBE single point on a slab in our DFT code, with a search for lower electronic states, 2 runs (72 to 85 atoms): 37 to 118 s each on 16 vCPUs (AMD EPYC, Intel Xeon).", "searches for saddles and their ends with a learned potential, and not DFT (85 atoms): 23 s on one shared H100.", "rev-vdW-DF2 force constants of an adsorbate by finite differences in our DFT code, 3 runs (85 atoms): 469 to 1,466 s each on 16 vCPUs (AMD EPYC, Intel Xeon)."]}